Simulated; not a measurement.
{"formula": "MoMn4Ga", "space_group": "F-43m", "property": "altermagnetism and spin splitting", "method": {"name": "r²SCAN", "program": "dft", "known_error": "Its classing of a given order agreed with a second analysis for all 137 antiferromagnets in our tests, so it is as sure as the calculated order and structure."}, "notes": ["The remaining notes are on the crystal's structure and ground state.", "r²SCAN can give a metal moments that are too large, or that the real one lacks, and can choose the wrong order."], "caution": "The crystal's structure or ground state is in some doubt; see the notes after the results.", "structure": {"cell": {"a": 6.763}, "sites": [["Mo", "4a", 0, 0, 0], ["Mn", "16e", 0.6239, 0.6239, 0.6239], ["Ga", "4c", 0.25, 0.25, 0.25]], "relaxed_in": "r²SCAN", "starting_structure": "a calculated one from the Alexandria database"}, "values": {"is_altermagnet": false, "largest_spin_moment_within_a_sphere_μB": 2.25, "best_other_order_less_best_altermagnet_meV_per_magnetic_atom": -47}, "ground_state": {"method": "r²SCAN", "program": "dft", "energy_above_hull_meV_per_atom": 254, "magnetic_order": "antiferromagnetic"}, "notes_on_the_results": {"notes": ["In the calculated order, spins are opposed in 2/3 of the Mn–Mn pairs at 2.37 Å and in none at 2.41 Å. The real crystal's pattern can be another.", "It isn't an altermagnet, since a translation takes one spin's atoms to the other's, which makes the two spins' bands the same at every k-point. Of the orders that were searched, the best altermagnet lies 47 meV per Mn higher. That compares the best order of each sort on the structure and k-points of the search's rougher runs, and so leaves out what each gains by relaxing.", "The remaining notes are on the crystal's structure and ground state.", "In its magnetic order, a distortion strains the crystal by up to 0.7% and shifts atoms by up to 0.04 Å, which is averaged out in the structure that is given."]}}